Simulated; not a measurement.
{"material": "amorphous SiO₂/largely crystalline HfO₂ with an oxide layer of Mo, at 10.9×10¹⁴ cations/cm²", "family": "thinner and thicker dipole layers between amorphous silica and largely crystalline hafnia", "design": {"dopant": "Mo", "codopant": null, "share": 50, "cations": 12}, "added_cations_1e14_per_cm2": {"Mo": 10.88}, "method": "Learned potentials made this structure. NEP89 quenched the two films, and PET-MAD relaxed them, and then, with every mass set to 25 u, melted the middle of the stack at 5000 K, held it at 3200 K for 4.5 ps, cooled it to 1400 K in 9 ps and then to 100 K, and relaxed it. r²SCAN at 500 eV (PAW, Γ point, dipole correction) then relaxed it for up to 12 steps, towards 0.12 eV/Å. Atoms tagged 0 stayed where the potentials put them, and those tagged 2 moved as one body. The undoped stacks' and crystalline oxides' values were calculated beforehand in the DFT code, with the same PAW files. A threshold shift is the vacuum step of a blank, which is the same stack with a layer of HfO₂, less this stack's. The blank's layer has as many cations as this one. What HSE06 adds to the blank is taken from a blank with eight. No cell was tested for whether bonds still join the silica to the hafnia.", "check_against_measurements": "At this dose the method failed its check. With La, Al and Y, mean shifts from the blank were 0.37 V off, where predicting no shift gives 0.29, though the three came out in the measured order. From the stack with no layer, which wasn't the check's zero, they were 0.20 V off. The measured values were interpolated or scaled from other doses, and the other elements and quantities are unchecked at this one. No measured shift was compared for Mo.", "limits": "There is no silicon channel, gate metal or fixed charge, and the layer was put at the interface by hand. The potentials have no explicit long-range electrostatics. PET-MAD's energies favour large dipoles more than r²SCAN's do, so it probably exaggerates differences between layers. The slab's free faces can set its gap. The melt's height is fixed by an assumed volume for each oxide, which the added thickness mostly repeats.", "note": "This is one small glass. Its step scatters from glass to glass by 0.6 to 1.2 V, depending on the layer, so only the mean of many is a prediction. A state's shares are as the DFT code divides it among the atoms, and another division would give other shares.", "zero_of_the_shifts": "The blank only adds HfO₂ to HfO₂, which should shift nothing, yet its vacuum step lies 0.41 ± 0.05 V from that of the stack with no layer, for an unknown cause. So the zero of these shifts is unsure by about that much, and those from the blank were mostly more negative than the measured ones.", "threshold_shift_of_all_cells_V": {"mean": -0.455, "standard_error": 0.092, "cells": 126, "mean_from_the_stack_with_no_layer": -0.041}, "r2SCAN": {"vacuum_step_hafnia_less_silica_eV": 0.298, "slab_gap_eV": 0.785, "highest_filled_state_shares": {"O": 0.96, "Si": 0.0, "Hf": 0.04, "Mo": 0.0}, "lowest_empty_state_shares": {"O": 0.39, "Si": 0.01, "Hf": 0.0, "Mo": 0.6}, "threshold_shift_V": -1.985, "largest_force_left_eV_per_angstrom": 0.094, "dopants": {"Mo": {"effective_coordination_number": 3.9, "oxygen_bond_angstrom": 1.781, "share_of_its_oxygens_on_Si": 0.18, "share_of_its_oxygens_on_Hf": 0.3}}, "Si_O_Si_bridges": 44, "oxygens_on_one_Si": 8, "O_O_bonds": 0}, "structure_from_the_learned_potentials": {"cell_angstrom": [10.5, 10.5, 33.0], "elements": "O O O O O Si O Si O O O O Si O Si O Si O Si O O O O Si O Si Si Si O Si O O O Si O Si Si O Si Si O O Si O O Si O Si O O O O O O O Si Si O O O O Si O O O O O O Si O O Si O Hf O O O O Hf Hf O O Hf O O Hf O O Hf O Hf O O O O O Hf O Hf O O O O O O O Hf O O O Hf Hf Hf O O Hf O Hf Hf O O O Hf Hf Hf O O O O O O Hf Hf Hf O O Hf O O O O O O Hf Mo O Mo O O O O Mo O O O O O O O Mo O O O O Mo O O O Mo O Mo O O Mo Mo O O O O Mo O O O O O O O Mo O Mo O O", "tags": "000101110101011001100000000101101110000000101101110011000101111110111101122221211211221121212222121122221221211221121212221111222112111211111212111111111111111111111111111111111111111111111111", "positions_angstrom": [[1.98, 3.914, 7.925], [7.871, 2.614, 8.043], [5.545, 5.747, 6.547], [4.551, 7.832, 9.914], [4.013, 0.08, 5.967], [0.783, 4.297, 12.923], [3.84, 5.251, 10.538], [1.72, 2.808, 10.714], [9.98, 6.447, 5.166], [4.146, 6.964, 19.145], [4.756, 4.007, 8.315], [7.207, 8.708, 16.317], [0.583, 4.335, 8.655], [6.769, 9.228, 10.179], [3.76, 8.588, 11.115], [0.914, 9.46, 8.905], [7.845, 2.907, 6.428], [1.23, 2.878, 12.261], [1.963, 0.08, 9.499], [8.814, 4.104, 5.907], [8.344, 1.584, 5.593], [6.611, 7.559, 8.224], [1.002, 4.284, 5.512], [5.262, 9.753, 6.583], [1.362, 9.98, 6.391], [8.335, 0.04, 6.115], [10.143, 5.045, 6.006], [6.733, 2.268, 11.31], [5.351, 8.254, 5.96], [6.135, 5.556, 13.442], [7.065, 5.62, 17.542], [2.798, 0.661, 8.219], [7.531, 9.47, 12.631], [6.314, 9.817, 11.623], [0.6, 4.128, 14.524], [9.176, 7.733, 5.804], [5.084, 4.227, 6.745], [10.095, 8.07, 7.101], [2.203, 3.553, 6.337], [0.196, 9.522, 7.456], [6.27, 3.27, 6.177], [4.989, 9.603, 8.17], [10.034, 3.579, 15.577], [9.394, 0.018, 7.37], [8.156, 2.09, 10.53], [4.422, 3.873, 9.902], [2.123, 1.965, 6.032], [3.344, 5.873, 11.96], [5.966, 0.866, 11.41], [5.813, 3.38, 10.594], [6.756, 10.362, 6.454], [8.835, 9.25, 5.186], [7.067, 2.654, 12.834], [4.936, 9.124, 12.109], [10.26, 2.956, 8.828], [2.582, 0.539, 6.62], [6.294, 7.138, 6.677], [2.894, 9.819, 10.57], [7.734, 7.048, 5.996], [2.914, 7.434, 11.828], [8.571, 4.578, 10.014], [8.651, 5.39, 11.446], [6.404, 7.097, 14.061], [1.144, 4.334, 10.196], [1.236, 1.341, 10.211], [10.331, 5.324, 7.608], [3.305, 2.783, 10.355], [8.982, 6.976, 11.178], [8.711, 3.055, 9.355], [7.232, 5.401, 12.24], [3.7, 4.014, 5.929], [5.749, 8.553, 9.126], [1.421, 9.762, 23.015], [1.873, 7.284, 26.307], [5.37, 0.6, 27.834], [0.122, 0.914, 26.008], [5.369, 3.408, 27.772], [5.368, 7.364, 24.173], [8.873, 2.033, 26.302], [5.57, 7.67, 20.508], [5.138, 1.776, 14.587], [1.87, 0.601, 27.83], [3.574, 2.882, 23.56], [7.984, 3.408, 18.783], [5.374, 8.661, 27.781], [5.373, 7.285, 26.311], [7.288, 7.976, 21.808], [1.896, 7.257, 24.143], [3.623, 9.949, 27.406], [3.214, 9.505, 19.209], [0.124, 9.951, 27.404], [5.018, 0.961, 19.643], [3.622, 0.915, 26.014], [8.873, 5.848, 27.832], [5.368, 5.847, 27.834], [7.126, 8.693, 25.829], [2.667, 10.043, 21.565], [0.122, 6.167, 26.012], [5.706, 0.676, 21.85], [4.675, 9.297, 21.434], [1.871, 5.847, 27.828], [3.622, 6.168, 26.012], [1.869, 3.408, 27.767], [7.122, 6.168, 26.019], [9.941, 5.287, 22.817], [3.616, 3.437, 25.817], [0.12, 4.697, 27.397], [3.781, 0.996, 22.505], [0.122, 8.688, 25.826], [7.589, 0.097, 20.942], [0.333, 3.694, 23.625], [3.618, 4.698, 27.398], [5.371, 2.033, 26.305], [1.808, 2.22, 24.238], [6.599, 2.802, 16.625], [7.124, 9.951, 27.41], [10.43, 0.106, 20.789], [1.871, 2.033, 26.298], [7.004, 8.509, 23.763], [1.875, 8.659, 27.776], [8.871, 3.409, 27.771], [0.117, 3.439, 25.814], [5.549, 4.586, 21.419], [3.643, 6.181, 23.608], [0.239, 8.318, 23.614], [6.432, 10.314, 23.412], [7.12, 3.442, 25.819], [7.122, 0.918, 26.021], [8.874, 8.66, 27.784], [9.417, 5.596, 19.843], [9.118, 9.831, 23.101], [7.12, 4.698, 27.403], [7.069, 3.298, 23.727], [2.01, 3.21, 20.475], [6.35, 2.655, 21.875], [8.877, 0.602, 27.831], [8.598, 6.244, 21.715], [4.932, 4.557, 23.527], [5.449, 3.906, 19.35], [6.342, 8.734, 18.882], [2.754, 2.483, 15.485], [3.631, 8.691, 25.824], [8.798, 7.495, 24.174], [8.873, 7.287, 26.312], [3.539, 0.638, 18.765], [1.412, 7.457, 18.359], [0.478, 0.36, 16.558], [1.735, 10.351, 15.443], [6.203, 4.446, 14.562], [1.844, 4.83, 16.857], [4.398, 6.358, 21.723], [7.01, 2.551, 14.696], [9.929, 7.881, 21.706], [9.766, 4.586, 16.854], [8.956, 8.806, 19.335], [7.653, 0.536, 18.163], [4.765, 7.303, 16.346], [0.218, 3.174, 19.122], [9.849, 4.795, 12.352], [9.107, 8.418, 12.396], [2.389, 1.173, 20.273], [1.322, 0.513, 18.032], [6.722, 5.975, 20.439], [9.513, 7.801, 13.909], [3.69, 0.791, 14.877], [9.644, 9.74, 16.776], [10.421, 2.108, 16.159], [2.921, 2.768, 18.42], [7.826, 9.375, 18.093], [4.749, 9.623, 14.875], [6.231, 4.163, 17.785], [8.92, 2.654, 24.039], [0.732, 2.94, 21.852], [3.017, 3.636, 16.847], [2.401, 6.948, 19.631], [2.043, 5.265, 12.685], [3.02, 0.664, 13.354], [8.627, 3.464, 14.837], [7.274, 4.982, 22.666], [9.484, 4.282, 18.665], [7.614, 0.991, 14.938], [2.293, 4.657, 23.59], [4.588, 4.523, 16.842], [3.936, 0.639, 16.997], [3.69, 3.498, 21.497], [5.415, 2.172, 24.254], [2.159, 7.994, 21.071], [5.766, 8.209, 15.375], [1.961, 5.221, 19.967], [9.097, 9.694, 21.307], [4.62, 5.689, 12.918], [10.363, 9.425, 11.908]]}, "structure_after_r2SCAN": {"cell_angstrom": [10.5, 10.5, 33.0], "elements": "O O O O O Si O Si O O O O Si O Si O Si O Si O O O O Si O Si Si Si O Si O O O Si O Si Si O Si Si O O Si O O Si O Si O O O O O O O Si Si O O O O Si O O O O O O Si O O Si O Hf O O O O Hf Hf O O Hf O O Hf O O Hf O Hf O O O O O Hf O Hf O O O O O O O Hf O O O Hf Hf Hf O O Hf O Hf Hf O O O Hf Hf Hf O O O O O O Hf Hf Hf O O Hf O O O O O O Hf Mo O Mo O O O O Mo O O O O O O O Mo O O O O Mo O O O Mo O Mo O O Mo Mo O O O O Mo O O O O O O O Mo O Mo O O", "tags": "000101110101011001100000000101101110000000101101110011000101111110111101122221211211221121212222121122221221211221121212221111222112111211111212111111111111111111111111111111111111111111111111", "positions_angstrom": [[1.98, 3.914, 7.925], [7.871, 2.614, 8.043], [5.545, 5.747, 6.547], [4.583, 7.845, 9.928], [4.013, 0.08, 5.967], [0.932, 4.305, 12.966], [4.009, 5.245, 10.595], [1.764, 2.825, 10.713], [9.98, 6.447, 5.166], [4.687, 6.944, 19.326], [4.756, 4.007, 8.315], [7.606, 8.737, 16.437], [0.583, 4.335, 8.655], [6.767, 9.291, 10.172], [3.794, 8.599, 11.134], [0.914, 9.46, 8.905], [7.845, 2.907, 6.428], [1.292, 2.882, 12.263], [1.97, 0.077, 9.506], [8.814, 4.104, 5.907], [8.344, 1.584, 5.593], [6.611, 7.559, 8.224], [1.002, 4.284, 5.512], [5.262, 9.753, 6.583], [1.362, 9.98, 6.391], [8.335, 0.04, 6.115], [10.143, 5.045, 6.006], [6.852, 2.271, 11.391], [5.351, 8.254, 5.96], [6.302, 5.632, 13.503], [7.505, 5.608, 17.696], [2.798, 0.661, 8.219], [7.604, 9.351, 12.616], [6.372, 9.804, 11.668], [0.862, 4.148, 14.574], [9.176, 7.733, 5.804], [5.084, 4.227, 6.745], [10.095, 8.07, 7.101], [2.203, 3.553, 6.337], [0.196, 9.522, 7.456], [6.27, 3.27, 6.177], [4.989, 9.603, 8.17], [10.359, 3.641, 15.711], [9.394, 0.018, 7.37], [8.205, 2.02, 10.511], [4.507, 3.854, 9.924], [2.123, 1.965, 6.032], [3.504, 5.89, 12.004], [6.096, 0.877, 11.622], [5.885, 3.312, 10.61], [6.756, 10.362, 6.454], [8.835, 9.25, 5.186], [7.321, 2.781, 12.843], [4.974, 9.129, 12.124], [10.26, 2.956, 8.828], [2.582, 0.539, 6.62], [6.294, 7.138, 6.677], [2.907, 9.812, 10.573], [7.734, 7.048, 5.996], [2.979, 7.421, 11.84], [8.629, 4.531, 10.094], [8.79, 5.396, 11.49], [6.63, 7.114, 14.204], [1.168, 4.341, 10.187], [1.27, 1.359, 10.205], [10.331, 5.324, 7.608], [3.347, 2.804, 10.355], [9.158, 6.956, 11.118], [8.724, 3.03, 9.366], [7.375, 5.51, 12.276], [3.7, 4.014, 5.929], [5.767, 8.572, 9.132], [1.996, 9.722, 23.257], [2.446, 7.216, 26.478], [5.944, 0.533, 28.006], [0.696, 0.846, 26.18], [5.943, 3.34, 27.944], [5.946, 7.314, 24.337], [9.447, 1.966, 26.473], [6.105, 7.633, 20.717], [5.498, 1.834, 14.685], [2.444, 0.533, 28.001], [4.135, 2.84, 23.748], [8.442, 3.374, 18.865], [5.948, 8.593, 27.952], [5.947, 7.217, 26.482], [7.834, 7.972, 21.972], [2.452, 7.201, 24.298], [4.197, 9.882, 27.577], [3.793, 9.501, 19.132], [0.698, 9.884, 27.576], [5.54, 0.982, 19.724], [4.196, 0.847, 26.186], [9.447, 5.78, 28.003], [5.942, 5.779, 28.006], [7.7, 8.625, 26.001], [3.152, 10.077, 21.774], [0.696, 6.099, 26.184], [6.258, 0.633, 22.003], [5.179, 9.327, 21.513], [2.445, 5.78, 27.999], [4.196, 6.1, 26.183], [2.442, 3.34, 27.938], [7.696, 6.101, 26.19], [10.536, 5.224, 22.951], [4.19, 3.37, 25.988], [0.694, 4.629, 27.568], [4.324, 1.0, 22.634], [0.696, 8.62, 25.998], [8.172, 0.082, 21.13], [0.9, 3.617, 23.809], [4.192, 4.63, 27.57], [5.945, 1.965, 26.477], [2.37, 2.157, 24.394], [7.004, 2.808, 16.672], [7.697, 9.883, 27.582], [11.062, 0.008, 21.05], [2.445, 1.965, 26.47], [7.561, 8.469, 23.951], [2.449, 8.591, 27.947], [9.445, 3.341, 27.942], [0.691, 3.371, 25.985], [6.088, 4.555, 21.62], [4.2, 6.131, 23.816], [0.805, 8.269, 23.824], [6.943, 10.254, 23.558], [7.694, 3.374, 25.991], [7.696, 0.851, 26.192], [9.448, 8.592, 27.955], [9.879, 5.564, 20.008], [9.664, 9.79, 23.312], [7.694, 4.63, 27.575], [7.635, 3.248, 23.906], [2.543, 3.242, 20.638], [6.886, 2.63, 22.029], [9.451, 0.534, 28.003], [9.156, 6.203, 21.96], [5.496, 4.516, 23.698], [5.932, 3.902, 19.488], [6.897, 8.671, 19.058], [3.116, 2.559, 15.574], [4.205, 8.623, 25.996], [9.356, 7.402, 24.298], [9.447, 7.219, 26.483], [4.043, 0.666, 18.89], [1.994, 7.413, 18.438], [0.869, 0.428, 16.685], [2.149, 10.441, 15.578], [6.408, 4.473, 14.572], [2.307, 4.91, 16.918], [4.918, 6.35, 21.913], [7.356, 2.656, 14.743], [10.477, 7.857, 21.879], [10.212, 4.646, 16.998], [9.53, 8.867, 19.449], [8.121, 0.519, 18.317], [5.177, 7.382, 16.597], [0.687, 3.189, 19.28], [9.987, 4.834, 12.428], [9.248, 8.438, 12.289], [2.923, 1.171, 20.379], [1.694, 0.586, 18.165], [7.241, 5.936, 20.633], [9.802, 7.879, 13.774], [4.072, 0.856, 15.026], [10.09, 9.741, 16.865], [10.733, 2.152, 16.252], [3.332, 2.852, 18.539], [8.339, 9.36, 18.252], [5.098, 9.666, 15.038], [6.699, 4.136, 17.926], [9.49, 2.611, 24.198], [1.298, 2.891, 22.01], [3.446, 3.685, 16.959], [2.939, 6.961, 19.763], [2.225, 5.216, 12.694], [3.4, 0.71, 13.496], [8.918, 3.61, 14.987], [7.829, 4.942, 22.864], [9.944, 4.278, 18.815], [7.995, 1.091, 14.8], [2.85, 4.604, 23.783], [5.042, 4.528, 16.995], [4.354, 0.81, 17.081], [4.214, 3.498, 21.659], [5.984, 2.116, 24.409], [2.675, 8.094, 21.131], [6.134, 8.257, 15.556], [2.451, 5.253, 20.158], [9.664, 9.654, 21.524], [4.789, 5.809, 12.973], [10.4, 9.516, 11.709]]}, "run_times": ["melt and quench of 2 cells with the learned potential PET-MAD, 64 runs (192 atoms): 2,609 to 7,186 s each on 4 vCPUs (AMD EPYC, Intel Xeon).", "r²SCAN relaxation, 127 runs (192 atoms): 134 to 1,825 s each on 16 vCPUs (AMD EPYC, Intel Xeon).", "HSE06 single point, 4 runs (192 atoms): 673 to 874 s each on 16 vCPUs (AMD EPYC)."]}